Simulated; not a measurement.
{"formula": "MoNi4Pd3", "space_group": "I4/mmm", "property": "magnetic ground state among collinear orders", "method": {"name": "r²SCAN", "program": "dft", "known_error": "On metals of V to Ni other than oxides and halides in our tests, it told rightly whether a magnet has a net moment or is an antiferromagnet in 82 of 96, made strong magnets' net moments 14% too large on average, and gave moments to 13 of 22 that have no magnetic order. Its competing phases and elements may have used any of our builds. Put on one zero, their energies agreed within 0.13 meV per atom in nine of ten, but about one magnetic run in fifty ended in another state."}, "values": {"magnetic_order": "none", "kind_of_order_is_decided_in_this_method": true, "net_moment_μB_per_formula_unit": 0.0}, "structure": {"cell": {"a": 3.807, "c": 14.049}, "sites": [["Mo", "2a", 0, 0, 0], ["Ni", "8g", 0, 0.5, 0.1206], ["Pd", "2b", 0, 0, 0.5], ["Pd", "4e", 0, 0, 0.2516]], "relaxed_in": "r²SCAN", "starting_structure": "a calculated one from the Alexandria database"}, "ground_state": {"method": "r²SCAN", "program": "dft", "energy_above_hull_meV_per_atom": 97}, "notes_on_the_results": {"notes": ["No lower state came from starting with parallel or opposed spins."]}}